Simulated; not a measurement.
{"formula": "Ba2AgAu4Zn3", "space_group": "P-4m2", "property": "optical response and colour of a metal", "method": {"name": "r²SCAN", "program": "dft", "known_error": "In our tests on 21 metals, its reflectance near 633 nm missed the measured one by 4 percentage points in the median, but by 19 to 28 in copper, TiN and AuAl₂, and in an earlier test by 38 in VN."}, "notes": ["The spectrum is that of independent particles, without local fields or spin–orbit coupling. The free electrons' damping isn't calculated, but taken as 0.1 eV. The transitions between bands are smeared by 0.1 eV, and their lifetimes, which would smooth peaks and dips, are left out.", "A reflectance is a flat surface's at normal incidence, and the colour is that of its mirror reflection in daylight. They and ε are means over polarisations. The film is free-standing and has that mean ε, and the sunlight is AM1.5G. The sphere is far smaller than the wavelength, and a value for a range is a mean over photon energy. The dip is the lowest clear local minimum from 390 to 750 nm, and its place is only rough.", "r²SCAN puts the filled d bands of Au too high, so any transitions from them begin too low, in a true metal by some tenths of an eV.", "The lowest plasmon is taken as the first energy at which ε₁ rises through zero with an ε₂ under 2, or under 5 if that zero is sharp. The strongest peak of energy loss can lie far higher."], "structure": {"cell": {"a": 4.756, "c": 10.24}, "sites": [["Ba", "2g", 0, 0.5, 0.2528], ["Ag", "1a", 0, 0, 0], ["Au", "1c", 0.5, 0.5, 0.5], ["Au", "1d", 0, 0, 0.5], ["Au", "2g", 0, 0.5, 0.8634], ["Zn", "1b", 0.5, 0.5, 0], ["Zn", "2g", 0, 0.5, 0.61]], "relaxed_in": "r²SCAN", "starting_structure": "a calculated one from the Alexandria database"}, "values": {"unscreened_plasma_energy_of_free_electrons_eV": 4.7, "least_unscreened_plasma_energy_over_polarisations_eV": 3.88, "polarisation_of_plasmon_and_onset": "across c", "lowest_plasmon_eV": 7.64, "interband_onset_eV": null, "reflectance_percent": {"450 nm": 69, "550 nm": 64, "633 nm": 62, "650 nm": 61}, "permittivity_at_633_nm": {"ε1": -7.8, "ε2": 17}, "dip_in_reflectance": {"wavelength_nm": 660, "reflectance_percent": 61}, "interband_ε2": {"0.5 eV": 63, "0.75 eV": 36, "1 eV": 30, "1.25 eV": 25, "1.5 eV": 20, "2 eV": 16, "3 eV": 4.5, "5 eV": 5.6}, "plasmonic_quality_−ε1/ε2_at_633_nm": 0.46, "colour_CIELAB": {"L*": 84, "a*": 0, "b*": -3, "C*": 3}, "sunlight_absorbed_by_an_opaque_piece_percent": 33, "daylight_through_a_10_nm_film_percent": 28, "width_of_hyperbolic_range_eV": 0.0, "absorption_of_a_small_sphere_in_water_um2_per_um3": {"400 to 700 nm": 24, "700 to 1350 nm": 5.5}, "mean_interband_ε2_from_800_to_2500_nm": 31}, "ground_state": {"method": "r²SCAN", "program": "dft", "energy_above_hull_meV_per_atom": 30, "magnetic_order": "none"}, "notes_on_the_results": {"notes": ["The free electrons' plasma energy is 4.70 eV (5.1 across c and 3.9 along c). The plasmon is given for light polarised across c, where the crystal conducts best. That polarisation's ε₁ first rises through zero at 4.10 eV, but with an ε₂ of 3.4 that is too damped to count as a plasmon. With such a loss a zero counts only if its width is under a fifth of its energy, and this one's width is 1.26 eV. The lowest zero that is sharp, or has little loss, is the plasmon at 7.64 eV. By axis, the lowest plasmons are: 7.64 eV (a zero at 4.10 eV is too damped) across c and none under 8 eV (a zero at 3.82 eV is too damped) along c.", "Up to 8 eV, the mean ε₂ of the transitions between bands has a local peak of 5.7 at 4.9 eV. For light polarised across c, the ε₂ of the transitions between bands is already over 1 at 0.3 eV, the lowest energy that is looked at, so no onset is given. A clear window, in which it stays under 1 just above the plasmon, is looked for only where the plasmon lies under 5 eV.", "At 633 nm, depending on the polarisation, it reflects 63% across c and 59% along c, a contrast of 4 points.", "Between 0.5 and 5 eV, a small sphere of it in water absorbs with its most prominent peak at 3.39 eV, where its cross-section for each volume is 101 μm² per μm³ and ε is −2.7 + 3.1i for the polarisation that absorbs most. The sphere's plasmon needs ε₁ near −3.5 and a small ε₂.", "From 4.89 eV to 5.21 eV, ε₁ is negative for one polarisation and positive for another, and that is the widest of several such stretches. But to count as hyperbolic it has to be larger in size than ε₂ in both, and no such range is 0.05 eV wide. Within that stretch it comes nearest at 5.01 eV, where ε is −0.59 + 5.6i across c and 0.55 + 5.5i along c."]}, "run_times": {"this_property": ["r²SCAN single point with independent-particle optics (10 atoms, 294 k-points, 147-point k-mesh for the optics, 154 bands, k·p interpolation between the k-points): 1.7 min on 4 vCPUs (AMD EPYC)."]}}